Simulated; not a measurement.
{"series": "Reduction of M(III) with 2 × ammonia, at a net charge of +3, to M(II), with no proton", "what_changes": "the element M", "about": "These values are gathered from the members' own records, and the series may have further members that aren't given here. A pair of members is compared in the methods that have both. The methods disagree on it if two put it in opposite orders, each by more than any stated margin, and it's otherwise too close to tell if one is within that margin. Signs are counted likewise. A percentage is null where the mean size is within the margin. Agreement between methods doesn't show that they're right.", "quantities": [{"quantity": "standard potential against the hydrogen electrode, in V, with 12 outer waters", "methods_and_checks": ["Single points in def2-TZVPD and SMD water, with any CCSD(T) in a local approximation (DLPNO) and near its basis limit, on B3LYP-D4's structures and vibrations of the lowest forms that a learned potential proposed, at 25 °C. Any CCSD(T) has ωB97M-V's outer waters. All methods share their arrangements, which scatter by about 6 kJ/mol a solute, so small differences between members may be chance. Against 76 potentials that were measured, or follow from measured constants, ωB97M-V's values with 12 outer waters were 0.20 V off on average (34% of their mean size), with a mean error of +0.12. The other methods' average misses were: PBE0-D3(BJ) 0.19, r²SCAN-D4 0.31, CCSD(T) 0.08 (on 12). Between like-charged cases that differ only in the ion or the ligand, the 104 changes were off by 35% of their measured mean size, and 96% of the 83 of 0.2 V or more had the right sign. Within one oxidation state, the 46 changes were off by 14% of their measured mean size, and 100% of the 35 of 0.2 V or more had the right sign. The check of ωB97M-V, whose marks were 0.3 V, 50% and 85%, was passed."], "members": [{"member": "Mn", "note": "[Mn(NH₃)₂(H₂O)₄]³⁺ + e⁻ ⇌ [Mn(NH₃)₂(H₂O)₄]²⁺.", "ωB97M-V": 1.36, "PBE0-D3(BJ)": 1.31, "r²SCAN-D4": 0.84}, {"member": "Fe", "note": "[Fe(NH₃)₂(H₂O)₄]³⁺ + e⁻ ⇌ [Fe(NH₃)₂(H₂O)₄]²⁺.", "ωB97M-V": 0.93, "PBE0-D3(BJ)": 0.78, "r²SCAN-D4": 0.25}, {"member": "Co", "note": "[Co(NH₃)₂(H₂O)₄]³⁺ + e⁻ ⇌ [Co(NH₃)₂(H₂O)₄]²⁺.", "ωB97M-V": 1.34, "PBE0-D3(BJ)": 1.56, "r²SCAN-D4": 0.65}, {"member": "Ni", "note": "[Ni(NH₃)₂(H₂O)₄]³⁺ + e⁻ ⇌ [Ni(NH₃)₂(H₂O)₄]²⁺.", "ωB97M-V": 2.37, "PBE0-D3(BJ)": 2.28, "r²SCAN-D4": 1.64}, {"member": "Cu", "note": "[Cu(NH₃)₂(H₂O)₄]³⁺ + e⁻ ⇌ [Cu(NH₃)₂(H₂O)₄]²⁺.", "ωB97M-V": 2.58, "PBE0-D3(BJ)": 2.46, "r²SCAN-D4": 1.73}, {"member": "Ru", "note": "[Ru(NH₃)₂(H₂O)₄]³⁺ + e⁻ ⇌ [Ru(NH₃)₂(H₂O)₄]²⁺.", "ωB97M-V": 0.28, "PBE0-D3(BJ)": 0.13, "r²SCAN-D4": -0.18}], "agreement": {"margin": 0.05, "all methods": {"on_each_member's_sign": {"agree": 5, "disagree": 1}, "on_each_pair's_order": {"agree": 14, "disagree": 1}}, "PBE0-D3(BJ) against ωB97M-V": {"on_each_member's_sign": {"agree": 6, "disagree": 0}, "on_each_pair's_order": {"agree": 14, "disagree": 0, "too_close_to_tell": 1}, "mean_difference": -0.0567, "mean_absolute_difference_as_percent_of_the_mean_size": 8.8, "mean_absolute_difference_in_changes_between_members_as_percent_of_their_mean_size": 13.8}, "r²SCAN-D4 against ωB97M-V": {"on_each_member's_sign": {"agree": 5, "disagree": 1}, "on_each_pair's_order": {"agree": 14, "disagree": 0, "too_close_to_tell": 1}, "mean_difference": -0.655, "mean_absolute_difference_as_percent_of_the_mean_size": 44.4, "mean_absolute_difference_in_changes_between_members_as_percent_of_their_mean_size": 16.4}}}, {"quantity": "standard potential against the hydrogen electrode, in V, with no outer waters", "methods_and_checks": ["Single points in def2-TZVPD and SMD water, with any CCSD(T) in a local approximation (DLPNO) and near its basis limit, on B3LYP-D4's structures and vibrations of the lowest forms that a learned potential proposed, at 25 °C. Each species' form was chosen by ωB97M-V, allowing for outer waters, and so needn't be its lowest without them, or in another method. Against 76 potentials that were measured, or follow from measured constants, ωB97M-V's values with no outer waters were 0.47 V off on average (83% of their mean size), with a mean error of +0.43. The other methods' average misses were: PBE0-D3(BJ) 0.36, r²SCAN-D4 0.27, LC-ωPBE-D3(BJ) 0.44, CCSD(T) 0.29 (on 12). Between like-charged cases that differ only in the ion or the ligand, the 104 changes were off by 29% of their measured mean size, and 99% of the 83 of 0.2 V or more had the right sign. Within one oxidation state, the 46 changes were off by 18% of their measured mean size, and 100% of the 35 of 0.2 V or more had the right sign. The check of ωB97M-V, whose marks were 0.3 V, 50% and 85%, was missed."], "members": [{"member": "Mn", "note": "[Mn(NH₃)₂(H₂O)₄]³⁺ + e⁻ ⇌ [Mn(NH₃)₂(H₂O)₄]²⁺.", "ωB97M-V": 1.93, "PBE0-D3(BJ)": 1.67, "r²SCAN-D4": 1.24, "LC-ωPBE-D3(BJ)": 1.7}, {"member": "Fe", "note": "[Fe(NH₃)₂(H₂O)₄]³⁺ + e⁻ ⇌ [Fe(NH₃)₂(H₂O)₄]²⁺.", "ωB97M-V": 1.66, "PBE0-D3(BJ)": 1.35, "r²SCAN-D4": 0.92, "LC-ωPBE-D3(BJ)": 1.6}, {"member": "Co", "note": "[Co(NH₃)₂(H₂O)₄]³⁺ + e⁻ ⇌ [Co(NH₃)₂(H₂O)₄]²⁺.", "ωB97M-V": 2.06, "PBE0-D3(BJ)": 2.05, "r²SCAN-D4": 1.23, "LC-ωPBE-D3(BJ)": 1.83}, {"member": "Ni", "note": "[Ni(NH₃)₂(H₂O)₄]³⁺ + e⁻ ⇌ [Ni(NH₃)₂(H₂O)₄]²⁺.", "ωB97M-V": 2.97, "PBE0-D3(BJ)": 2.73, "r²SCAN-D4": 2.15, "LC-ωPBE-D3(BJ)": 2.68}, {"member": "Cu", "note": "[Cu(NH₃)₂(H₂O)₄]³⁺ + e⁻ ⇌ [Cu(NH₃)₂(H₂O)₄]²⁺.", "ωB97M-V": 3.32, "PBE0-D3(BJ)": 2.98, "r²SCAN-D4": 2.32, "LC-ωPBE-D3(BJ)": 3.11}, {"member": "Ru", "note": "[Ru(NH₃)₂(H₂O)₄]³⁺ + e⁻ ⇌ [Ru(NH₃)₂(H₂O)₄]²⁺.", "ωB97M-V": 0.82, "PBE0-D3(BJ)": 0.5, "r²SCAN-D4": 0.24, "LC-ωPBE-D3(BJ)": 0.5}], "agreement": {"margin": 0.05, "all methods": {"on_each_member's_sign": {"agree": 6, "disagree": 0}, "on_each_pair's_order": {"agree": 14, "disagree": 0, "too_close_to_tell": 1}}, "PBE0-D3(BJ) against ωB97M-V": {"on_each_member's_sign": {"agree": 6, "disagree": 0}, "on_each_pair's_order": {"agree": 15, "disagree": 0}, "mean_difference": -0.247, "mean_absolute_difference_as_percent_of_the_mean_size": 11.6, "mean_absolute_difference_in_changes_between_members_as_percent_of_their_mean_size": 11.7}, "r²SCAN-D4 against ωB97M-V": {"on_each_member's_sign": {"agree": 6, "disagree": 0}, "on_each_pair's_order": {"agree": 14, "disagree": 0, "too_close_to_tell": 1}, "mean_difference": -0.777, "mean_absolute_difference_as_percent_of_the_mean_size": 36.5, "mean_absolute_difference_in_changes_between_members_as_percent_of_their_mean_size": 15.7}, "LC-ωPBE-D3(BJ) against ωB97M-V": {"on_each_member's_sign": {"agree": 6, "disagree": 0}, "on_each_pair's_order": {"agree": 15, "disagree": 0}, "mean_difference": -0.223, "mean_absolute_difference_as_percent_of_the_mean_size": 10.5, "mean_absolute_difference_in_changes_between_members_as_percent_of_their_mean_size": 9.3}}}]}